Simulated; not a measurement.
{"step": "Ni(iPr-amd)2* → Ni(iPr-amd)* + iPr-amd*", "abbreviations": {"iPr-amd": "N,N'-diisopropylacetamidinate, C8H17N2"}, "face": "NiSi₂(111)", "about": "Part of a network of reactions for the thermal atomic layer deposition of NiSi2 on itself. The slab was cut from the crystal at rev-vdW-DF2's lattice (a = 5.437 Å), and is 10.9 Å thick, with its lowest 50% of atoms held and Si outermost. In rev-vdW-DF2 it had the lowest surface energy of 18 endings of 9 low-index faces that aren't polar, each in its smallest cell, at chemical potentials midway between those of the film's equilibria with its two neighbouring solids. In rev-vdW-DF2's tests of this slab with Cl, CO and an adatom, a finer k-mesh than the energies' moved an energy of adsorption by up to 0.02 eV (2.5%), a wider cell (where the site was the same) by 0.009 eV (1.1%), and more held layers by 0.01 eV (1.2%), where the percentages are of those energies' mean size.", "method": "Plane-wave PAW DFT in our DFT code. rev-vdW-DF2 made the structures and vibrations, from starts that learned potentials proposed, and r²SCAN+rVV10, optB88-vdW and RPBE are single points on those structures. optB88-vdW is close kin to rev-vdW-DF2, so their agreement shows little, and RPBE has no dispersion, so it binds large fragments too weakly. A star marks what is adsorbed. Each fragment is alone in its cell on a clean face, where a film that grows is crowded and rough. Energies are electronic, with no zero-point energy unless they say so. The slab is Ni48Si96, with its lowest 72 atoms held, in a cell of 1.54 nm² by 30 Å, with a dipole correction. Its k-mesh is 2×2 shifted for structures and 2×2 shifted for energies, which are extrapolated from a Gaussian smearing of 0.2 eV. Each energy had a search for lower electronic states. rev-vdW-DF2's also tested for a magnet, and the other methods have spin only where it found one. Wavenumbers are with the slab held still, so by the reduced mass the stretch of a bond to one of its atoms is too low, by up to about half where that atom is much the lighter. Reactants and products are each at their lowest found, and apart, from runs that aren't among those timed here. For a metal complex that any cycle doses, a whole silane, H2, O2, O3 and N2O, that is only among the forms in which it lands from the gas. Free molecules and solids were relaxed in rev-vdW-DF2 too, in cells and meshes of their own, and each method has one cutoff for them and the slab. Atoms count as bonded within 1.22 times the sum of their covalent radii plus 0.1 Å, and hollows of different stacking aren't told apart.", "search": "The learned potential PET-MAD began 32 scans, and refined the lowest, which it also tried at 24 other places. Another learned potential climbed from 32 copies of the lowest tops. DFT tried 4 of the lowest paths, and a lower one may exist. Moves between sites and conformers are taken to be faster than the step. One calculator jumped between all these structures, which is the likely cause of any warning on its trajectory's energy.", "known_errors": ["Against 15 barriers of small molecules on Ru, Rh, Ir and NiAl, derived from measurements (three are those of functionals that match molecular beams, one of them RPBE), the mean absolute error was 0.41 eV (46% of the mean size) in rev-vdW-DF2, 0.50 (55%) in r²SCAN+rVV10, 0.35 (39%) in optB88-vdW and 0.16 (18%) in RPBE. On average rev-vdW-DF2 put the 7 from the gas 0.56 eV (77%) too low, the 5 splittings on the surface 0.29 eV (31%) too low and the 3 recombinations 0.28 eV (22%) too high. In rev-vdW-DF2, 29 differences between them of over 0.2 eV (0.87 on average) were 58% off, and 86% had the right sign. So rev-vdW-DF2 missed our pass mark (0.2 eV and 25%, with differences under 50% off and 85% right in sign). RPBE met it. Trends between faces are barely tested. No measured case had a halogen, a precursor or a large ligand, or was on Mo or a silicide.", "In all 26 whole reactions that were checked against tabulated enthalpies (of metal halides, carbonyls and RuO₄), all four methods put the way from the gaseous precursor to the film too far uphill, by a mean 1.6 to 1.9 eV a molecule (47% to 57% of the mean size). Their spread doesn't show this error, and how it's shared among the steps is unknown.", "A random 162 steps were searched again on PET-MAD alone, about three times as hard and from another seed. In rev-vdW-DF2 its top was over 0.1 eV lower (about 14% of a typical barrier) in 24, and that much higher in 11. Only 10 of the lower ones were converged saddles that lead to the products, and those were at most 0.5 eV lower.", "As a test of the program alone, VASP made r²SCAN+rVV10 single points on the same structures for 1099 steps of smaller fragments without spin. Its barriers differed from our DFT code's by a mean 0.004 eV (0.6% of their mean size), and by at most 0.03."], "outcome": "On the lowest proposed path DFT couldn't converge this step's saddle, so the barrier is only an estimate, which may be too high or too low. The top is no stationary point: DFT relaxed it with its reacting coordinates held where PET-MAD's path was highest, and with springs on any other bond within the adsorbate that was about to part. ", "reaction_energy_eV": {"rev-vdW-DF2": -1.87, "r²SCAN+rVV10": -2.03, "optB88-vdW": -1.7, "RPBE": -2.35, "range": "0.65 eV, 33% of their mean size (0.33 eV without RPBE)", "signs": "agree"}, "in_rev-vdW-DF2": {"apart": {"Ni(iPr-amd)2*": "Ni to 1 Ni and 2 Si; N to 1 Si (×2)", "Ni(iPr-amd)*": "Ni to 3 Ni and 4 Si; N to 1 Si", "iPr-amd*": "N to 1 Si (×2)"}, "at_the_top": {"bonds_to_the_slab_Å": "none, and the nearest contact is 2.69 Å", "own_bonds_Å": {"C2–C6": 1.5, "Ni1–N7": 1.93, "C6–N7": 1.37, "N7–C8": 1.48, "C8–C10": 1.52, "C8–C14": 1.54, "Ni1–N18": 1.95, "C6–N18": 1.31, "N18–C19": 1.47, "C19–C21": 1.52, "C19–C25": 1.53, "C29–C33": 1.5, "Ni1–N34": 1.91, "C33–N34": 1.32, "N34–C35": 1.46, "C35–C37": 1.53, "C35–C41": 1.53, "Ni1–N45": 1.92, "C33–N45": 1.35, "N45–C46": 1.48, "C46–C48": 1.54, "C46–C52": 1.53}, "bader_charge_e": 0.07, "bader_charges_e": {"Ni1": 0.83, "C2": -0.0, "C6": 0.98, "N7": -1.04, "C8": 0.35, "C10": 0.01, "C14": 0.02, "N18": -1.12, "C19": 0.36, "C21": 0.02, "C25": 0.03, "C29": 0.0, "C33": 1.0, "N34": -1.13, "C35": 0.38, "C37": 0.01, "C41": 0.02, "N45": -1.05, "C46": 0.36, "C48": 0.02, "C52": 0.02}, "work_function_eV": {"clean": 4.74, "with_it": 3.5}, "largest_move_of_a_slab_atom_Å": 0.14, "wavenumbers_cm-1": "23 37 42 45 58 70 73 77 87 89 93 96 104 109 111 136 147 151 161 164 175 188 207 212 221 221 235 235 245 258 271 280 284 289 294 315 320 325 354 385 397 399 406 418 434 441 454 468 487 531 560 578 601 611 683 783 797 802 818 855 866 893 896 898 901 908 914 921 923 934 935 976 985 1001 1002 1030 1046 1102 1107 1110 1111 1117 1120 1128 1142 1145 1157 1170 1175 1276 1290 1293 1307 1311 1316 1328 1329 1334 1338 1338 1342 1344 1346 1357 1358 1361 1362 1368 1389 1414 1415 1416 1419 1422 1423 1425 1428 1430 1432 1436 1436 1439 1443 1445 1447 1449 1453 1456 1461 1533 1543 2877 2899 2930 2932 2933 2935 2941 2942 2943 2943 2947 2949 2978 2987 2994 2997 2997 2999 3001 3001 3003 3004 3006 3011 3014 3015 3020 3020 3023 3031 3033 3038 3053 3070"}}, "run_times": ["a search for a fragment's poses with the learned potential PET-MAD (199 atoms): 2,749 s on 16 vCPUs (AMD EPYC).", "a search for a step's saddles with the learned potential PET-MAD (199 atoms): 6,809 s on 16 vCPUs (AMD EPYC).", "rev-vdW-DF2 search for a saddle and its ends in our DFT code, with the learned potential PET-MAD choosing the steps (199 atoms): 21,143 s on 16 vCPUs (Intel Xeon).", "rev-vdW-DF2 relaxation of a slab in our DFT code (144 atoms): 56 s on 16 vCPUs (AMD EPYC).", "rev-vdW-DF2 single point on a slab in our DFT code, with a search for lower electronic states, 3 runs (144 to 199 atoms): 43 to 1,365 s each on 16 vCPUs (AMD EPYC, Intel Xeon).", "r²SCAN+rVV10 single point on a slab in our DFT code, with a search for lower electronic states, 2 runs (144 to 199 atoms): 229 to 854 s each on 16 vCPUs (AMD EPYC, Intel Xeon).", "optB88-vdW single point on a slab in our DFT code, with a search for lower electronic states, 2 runs (144 to 199 atoms): 49 to 59 s each on 16 vCPUs (AMD EPYC).", "RPBE single point on a slab in our DFT code, with a search for lower electronic states, 2 runs (144 to 199 atoms): 35 to 77 s each on 16 vCPUs (AMD EPYC, Intel Xeon).", "searches for saddles and their ends with a learned potential, and not DFT (199 atoms): 18 s on one shared H100.", "rev-vdW-DF2 force constants of an adsorbate by finite differences in our DFT code, 10 runs (199 atoms): 1,139 to 3,566 s each on 16 vCPUs (AMD EPYC, Intel Xeon)."]}